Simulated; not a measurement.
{"formula": "Li(H2Se)(SeH)", "space_group": "C2/m", "property": "refractive index and optical absorption", "method": {"name": "r²SCAN+rVV10 by independent particles, moved to HSE06's gap, without excitons, local fields, phonons or spin–orbit coupling", "program": "dft", "known_error": "In our tests on 54 crystals with direct gaps over 1.2 eV, it missed the refractive index measured below the gap by 3% on average, while Abbe numbers were about a quarter too high, and absorption near the edge was often only half the measured."}, "notes": ["Local fields would lower the index and the absorption most for light polarised perpendicular to its chains.", "The remaining notes are on the crystal's structure and ground state.", "The gap in r²SCAN+rVV10 is typically 20 to 30% too narrow, by our tests."], "values": {"refractive_index_at_long_wavelengths": 1.86, "electronic_permittivity": 3.45, "refractive_index_at_589_nm": 1.92, "refractive_index_at_589_nm_by_polarisation": {"at 14° from c": 1.76, "at 34° from a": 1.99, "along b": 2.0}, "birefringence_at_long_wavelengths": 0.207, "birefringence_at_589_nm": 0.247, "abbe_number": 19, "onset_of_direct_absorption_at_1_per_μm_eV": 4.32, "onset_above_band_gap_eV": 0.09, "onset_of_direct_absorption_at_10_per_μm_eV": 4.73, "direct_absorption_at_589_nm_per_μm": 0, "efficiency_of_an_ideal_solar_cell_0.5_μm_thick_by_direct_absorption_percent": 0.0}, "structure": {"cell": {"a": 9.843, "b": 11.05, "c": 4.474, "beta": 109.57}, "sites": [["Li", "4g", 0, 0.1377, 0], ["H", "4i", 0.2627, 0, 0.8948], ["H", "8j", 0.1169, 0.3451, 0.6082], ["Se", "4h", 0, 0.2505, 0.5], ["Se", "4i", 0.2217, 0, 0.1816]], "relaxed_in": "r²SCAN+rVV10", "starting_structure": "a calculated one, made by putting other elements into a structure from the Materials Project or the Crystallography Open Database and relaxing it with the learned potential PET-OMat"}, "ground_state": {"method": "r²SCAN+rVV10", "program": "dft", "energy_above_hull_meV_per_atom": 39, "magnetic_order": "none"}, "notes_on_the_results": {"notes": ["Every transition is moved up by 0.63 eV, which makes the least direct gap 4.30 eV, as in HSE06. The band gap in HSE06 is 4.23 eV, and without phonons nothing is absorbed between the two.", "The transition across r²SCAN+rVV10's least direct gap, at Γ, is allowed: its Kane energy 2|p|²/m is 4.02 eV, as a mean over polarisations. That is summed over the 2 transitions within about 0.03 eV of the lowest.", "Some polarisation reaches 1 per μm at 4.31 eV, and at 4.73 eV all of them do, a spread of 0.42 eV. The first polarisation lies at 45° from a and the last at 21° from c, 85° apart.", "Up to 11 eV, the mean ε₂, smoothed by 0.1 eV, has peaks of 6.4 at 5.6 eV and 4.1 at 8.1 eV.", "The onsets share the error of HSE06's gap. In our tests on crystals other than halides to which it gave 4 to 6 eV, HSE06 missed 14 measured band gaps by 0.4 eV on average, nearly always too narrow, and 28 edges of absorption by as much, either way."]}, "run_times": {"this_property": ["HSE06 single point (12 atoms, 24 k-points): 12 s on 16 vCPUs (Intel Xeon).", "r²SCAN+rVV10 single point with independent-particle optics (12 atoms, 81 k-points, 84 bands, k·p interpolation between the k-points): 84 s on 4 vCPUs (Intel Xeon).", "r²SCAN+rVV10 single point with independent-particle optics (12 atoms, 81 k-points, 1 k-point for the optics, 25 empty bands): 26 s on 4 vCPUs (Intel Xeon).", "Together these used 11 vCPU-minutes."]}}